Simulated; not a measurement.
{"formula": "Li2RaGeS4", "space_group": "I-42m", "property": "spin–orbit splittings at the band edges", "method": {"name": "r²SCAN with spin–orbit coupling", "program": "dft", "known_error": "In our tests on 11 semiconductors with no atom heavier than tellurium, r²SCAN's split-off energies were typically 5% under the measured ones (in Carrier and Wei, arXiv:cond-mat/0403409), while its gaps are usually too narrow, and its spin splittings have had only one test against measurement (Sakano et al., arXiv:1205.3005)."}, "notes": ["The bands, and so the gap, were made self-consistent with spin–orbit coupling, with no atom moved.", "Coordinates of k are in the reciprocal axes of the conventional cell.", "The remaining notes are on the crystal's structure and ground state.", "Nearly all the compounds of Ra from which the hull is built are copies of like elements' compounds, so a missing competing phase is likelier than usual.", "The gap in r²SCAN is typically 20 to 30% too narrow, by our tests."], "values": {"r²SCAN_gap_without_the_coupling_eV": 2.69, "r²SCAN_gap_with_the_coupling_eV": 2.69, "valence_top_at": "zone-boundary point k = (0, 0, 1)", "conduction_bottom_at": "zone-boundary point k = (0, 0, 1)", "valence_spin_splitting_meV": 1, "valence_spin_splitting_coefficient_α_eV_Å": "under 0.05", "conduction_spin_splitting_meV": 0, "conduction_spin_splitting_coefficient_α_eV_Å": "under 0.05"}, "structure": {"cell": {"a": 6.721, "c": 8.357}, "sites": [["Li", "4d", 0, 0.5, 0.25], ["Ra", "2a", 0, 0, 0], ["Ge", "2b", 0, 0, 0.5], ["S", "8i", 0.1891, 0.1891, 0.3436]], "relaxed_in": "r²SCAN", "starting_structure": "a guess, made by putting other elements into another crystal's structure, with its cell estimated from like compounds, by learned potentials and a fit to DFT's volumes"}, "ground_state": {"method": "r²SCAN", "program": "dft", "energy_above_hull_meV_per_atom": 0, "magnetic_order": "none"}, "notes_on_the_results": {"notes": ["Without the coupling, neither edge is a threefold level that lies clear of the other bands, so no split-off energy is given.", "Spins at the valence edge: the band's two branches lie within 1 meV of each other. Near the zone-boundary point k = (0, 0, 1) they have no splitting that is linear in k, or one with a coefficient under 0.05 eV Å. The fit gives about 0.043, which is too small to be resolved here.", "Spins at the conduction edge: the band's two branches lie within 1 meV of each other. Near the zone-boundary point k = (0, 0, 1) they have no splitting that is linear in k, or one with a coefficient under 0.05 eV Å. The fit gives about 0.017, which is too small to be resolved here."]}, "run_times": {"this_property": ["r²SCAN+SOC single point with band energies (8 atoms, 75 k-points, with a search for the band edges over many further k-points): 39 s on 16 vCPUs (Intel Xeon)."]}}